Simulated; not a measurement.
{"formula": "Au3Ga2Al", "space_group": "Pmmn", "property": "plasma frequency and Fermi velocity", "method": {"name": "r²SCAN", "program": "The DFT code and BoltzTraP2 26.3.1", "known_error": "In our tests on 28 metals, its plasma frequencies missed the measured ones by 13% in the median and were mostly too high, most of all in the magnets Fe and FeSn, at 1.7 and 2.6 times the measured."}, "notes": ["BoltzTraP2 interpolated the bands from 1168 irreducible k-points. The sums over the Fermi surface are at 300 K, without spin–orbit coupling. The plasma frequency is Drude's, unscreened. All electrons are taken to have one mean free path λ, which isn't calculated. Correlations that make electrons heavier are left out."], "structure": {"origin_choice": 2, "cell": {"a": 3.633, "b": 11.004, "c": 5.215}, "sites": [["Au", "2a", 0.25, 0.25, 0.1695], ["Au", "4e", 0.25, 0.5901, 0.175], ["Ga", "4e", 0.25, 0.5829, 0.6689], ["Al", "2a", 0.25, 0.25, 0.6579]], "relaxed_in": "r²SCAN", "starting_structure": "a calculated one from the Alexandria database"}, "values": {"plasma_frequency_eV": 6.1, "rms_fermi_velocity_1e5_m_per_s": 9.47, "resistivity_times_mean_free_path_1e-16_ohm_m2": 13.4, "lowest_plasma_frequency_eV": 5.65, "highest_plasma_frequency_eV": 6.55, "resistivity_times_mean_free_path_along_best_axis_1e-16_ohm_m2": 12.1, "resistivity_times_mean_free_path_along_worst_axis_1e-16_ohm_m2": 15.1}, "ground_state": {"method": "r²SCAN", "program": "dft", "energy_above_hull_meV_per_atom": 39, "magnetic_order": "none"}, "notes_on_the_results": {"notes": ["The plasma frequency is 6.55 eV along a, 6.05 along c and 5.65 along b, with a root mean square of 6.10. On their own k-mesh, these sums have 0.28 states per eV and atom at the Fermi level.", "The resistivity times λ is 12.1 × 10⁻¹⁶ Ω m² along a, 13.2 along c and 15.1 along b, with a harmonic mean of 13.4."]}, "run_times": {"this_property": ["r²SCAN single point with band energies, 8 runs (12 atoms, 216 k-points): from 12 s (bands at 584 k-points) to 38 s (bands at 320 k-points) on 16 vCPUs, summing to 2.6 min.", "BoltzTraP2, band interpolation and Boltzmann transport, 4 runs (12 atoms, 8 bands): from 12 s (175 irreducible k-points) to 19 s (1,168 irreducible k-points) on 4 vCPUs (AMD EPYC), summing to 59 s.", "Together these used 46 vCPU-minutes."]}}